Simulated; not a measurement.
{"property": "adsorption energy", "adsorbate": "SiMe2Cl2", "adsorbate_name": "dichlorodimethylsilane", "adsorbate_formula": "C2H6Cl2Si", "surface": "a free monolayer of MoS₂", "series": ["Adsorption of the methylchlorosilanes on a free monolayer of MoS₂, changing the number of Cl"], "definition": "The energy of the slab with one adsorbate, less those of the relaxed clean slab and the free adsorbate, so that a negative one means binding. It has no zero-point, thermal or spin–orbit term.", "method": "Plane-wave PAW DFT, with a dipole correction and Gaussian smearing of 0.01 eV, extrapolated to none. r²SCAN+rVV10 relaxed the slabs at a cutoff of 570 eV with a shifted 2×2 mesh. rev-vdW-DF2, RPBE-D3, HSE06-D3 and ωB97M-V are self-consistent single points on those structures, at 510 eV (570 for ωB97M-V). D3 is the dftd3 library's, with zero damping for RPBE and Becke–Johnson damping for HSE06. The free adsorbate is in a box, at Γ, relaxed from a conformer that the learned potential OrbMol chose. The DFT code's cutoffs are the middle of a smooth edge, and its single points have its search for lower electronic states. The slab's runs have no spin, and that with the adsorbate was tested for a magnetic state.", "slab": "The sheet has the bulk crystal's lattice, and one atom is held so that it can't drift. Its cell has 32 S and 16 Mo, and one adsorbate on one side, which is 0.72 per nm².", "search": "The learned potential PET-MAD with D3 and another learned potential proposed poses from 240 starts and 48 further moves. DFT took a few steps in 10 trials, and went on to relax 4. The search was for the whole molecule, and didn't look for its reactions, whose products may lie much lower. Starts were put in contact, so a barrier may lie between the gas and a structure here.", "known_errors": "Against 9 measured energies of hydrocarbons, N₂ and CO on graphite or graphene, r²SCAN+rVV10 passed our check. It missed them by 0.01 eV on average (3% of their mean), and changes between like cases by 0.02 eV (7%). The other methods' errors in the energies were 6% in rev-vdW-DF2 and 6% in RPBE-D3. None of those adsorbates had Cl or Si, so this case counts as unchecked. In 76 adsorptions of molecules on silicon and, less often, its oxide and nitride, mostly weak ones, the mean differences from our values corrected to CCSD(T) were 8% (0.05 eV) for r²SCAN+rVV10, 10% for rev-vdW-DF2, 12% for ωB97M-V, 15% for RPBE-D3 and 17% for HSE06-D3. In 70 random cases, two searches that were at least as thorough as this one differed by over 0.05 eV in five (by up to 1.2 eV, or about 50%), and in a sixth only one of them found a minimum with the molecule whole. So a lower structure is missed in a few per cent or more. In 25 cases, 1.3 to 2 times the area moved the energy by 0.02 eV on average (1%), and 0.19 at most. In 27 cases on nine crystalline faces, a slab half as thick again moved it by 0.01 eV on average (1%) and 0.08 at most, but on rutile TiO₂(110) the thickness moved it by up to 0.3 eV (12%).", "adsorption_energy_eV": {"r²SCAN+rVV10": -0.38, "rev-vdW-DF2": -0.37, "RPBE-D3": -0.43, "HSE06-D3": -0.59, "ωB97M-V": -0.47}, "agreement": "The 5 functionals agree on the sign. They span 0.22 eV, or 58% of r²SCAN+rVV10's value.", "in_r²SCAN+rVV10": {"geometry": {"about": "A bond here is a distance within 0.4 Å of the sum of two covalent radii, or 0.3 Å with H.", "binding": "No atom of it is within bonding distance of the surface, and it has no ordinary hydrogen bond.", "pair_that_comes_nearest_to_a_bond_ang": {"adsorbate H to surface S": 2.99}, "height_of_its_lowest_Cl_over_the_outermost_S_ang": 3.26, "largest_move_in_the_slab_but_for_H_ang": {"S": 0.01}, "shortest_distance_to_its_periodic_images_ang": 8.66}, "parts_of_the_energy_eV": {"straining_the_slab": 0.0, "straining_the_adsorbate": 0.0, "joining_the_two_in_those_shapes": -0.38}, "rVV10's_term_within_the_whole_eV": -0.3, "bader_charges_e": {"net_on_the_adsorbate's_atoms": 0.0}, "dipole_of_the_free_adsorbate_debye": 2.35, "shift_of_the_vacuum_level_on_adsorption_eV": -0.44, "structure": {"about": "In Å, from the slab's nearest atom, with z along the outward normal.", "cell_ang": [[12.693, 0.0, 0.0], [-6.346, 10.992, 0.0], [0.0, 0.0, 24.0]], "adsorbate": ["Si -0.01 1.82 4.03", "C -1.53 0.94 3.45", "H -1.54 -0.09 3.82", "H -2.43 1.45 3.82", "H -1.58 0.92 2.37", "C 0.16 1.92 5.86", "H 1.07 2.45 6.14", "H 0.21 0.92 6.29", "H -0.69 2.44 6.30", "Cl -0.02 3.74 3.27", "Cl 1.65 0.86 3.27"], "nearest_atoms_of_the_slab": ["S 0.00 0.00 0.00", "S -1.59 2.75 0.00", "S -3.18 0.00 0.00", "S 3.17 0.00 0.00", "S 0.00 5.50 0.00", "S 1.59 2.75 0.00", "Mo -1.59 0.92 -1.55", "S -1.59 -2.75 0.00", "S -4.76 2.75 0.00", "Mo 1.59 0.92 -1.55"]}}, "orbital_levels_from_the_vacuum_eV": {"about": "A thin slab's edges differ from a thick crystal's, and may be those of either face. An empty level within 1.2 eV of the vacuum is left out.", "r²SCAN+rVV10": {"clean_slab_over_the_whole_zone": {"highest_filled": -6.16, "lowest_empty": -4.4}, "free_adsorbate": {"highest_filled": -7.6}, "clean_slab_on_the_mesh": {"highest_filled": -6.19, "lowest_empty": -4.34}, "with_the_adsorbate_on_the_mesh": {"highest_filled": -5.74, "lowest_empty": -3.9, "shares_of_those_on_the_adsorbate": [0.01, 0.0]}}, "HSE06": {"clean_slab_over_the_whole_zone": {"highest_filled": -6.38, "lowest_empty": -4.23}, "free_adsorbate": {"highest_filled": -8.25}, "clean_slab_on_the_mesh": {"highest_filled": -6.44, "lowest_empty": -4.16}, "with_the_adsorbate_on_the_mesh": {"highest_filled": -6.02, "lowest_empty": -3.74, "shares_of_those_on_the_adsorbate": [0.0, 0.0]}}}, "runs_below": "They are those on the slab with its adsorbate, and any that ran out of memory. The references' had like inputs, and are left out with their warnings. The first steps were stopped after six on purpose, which the DFT code can call a failure.", "run_times": ["relaxations with a learned potential, and not DFT (59 atoms): 19 s on one shared H100.", "search for poses with the learned potential PET-MAD-S 1.6.0 and D3 (59 atoms): 365 s on 16 vCPUs (Intel Xeon).", "r²SCAN+rVV10 first steps from several poses in the DFT code, 3 runs (59 atoms): 216 to 1,645 s each on 8 vCPUs (AMD EPYC, Intel Xeon).", "r²SCAN+rVV10 relaxation, 4 runs (59 atoms): 46 to 60 s each on 8 vCPUs (AMD EPYC).", "r²SCAN+rVV10 single point, 2 runs (59 atoms): 1,132 to 1,571 s each on 8 vCPUs (Intel Xeon).", "rev-vdW-DF2 and RPBE single points (59 atoms): 63 s on 8 vCPUs (AMD EPYC).", "HSE06 single point (59 atoms): 756 s on 8 vCPUs (AMD EPYC).", "run in the DFT code that needed more memory: 1,037 s on 8 vCPUs (AMD EPYC).", "ωB97M-V single point (59 atoms): 2,410 s on 16 vCPUs (Intel Xeon)."]}